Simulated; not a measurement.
{"formula": "RbCuBr3", "space_group": "I4/mmm", "property": "Bader charges", "method": {"name": "r²SCAN+U+rVV10 (U = 3 eV on Cu), with Bader's analysis of the density", "program": "our DFT code", "known_error": "In our tests on over 100 crystals, our DFT code's and VASP's mean charges of an element differed by 0.01 e in the median, and by about 0.3 e at most, in perchlorates, where our DFT code's match a calculation with all the electrons."}, "notes": ["Sites are numbered by element in the order of the structure's list, and are given only where an element's atoms differ by 0.05 e or more.", "A Bader charge is not an oxidation state: in a salt it's usually smaller, and in an alloy it also counts how the atoms share the space.", "Our own script averages the atoms' charges, and gives any maximum of the density on a bond between two like atoms of a non-metal or metalloid to those atoms.", "Electrons between the atoms, as in an electride, count as an atom's unless the density has a maximum there."], "caution": "The crystal's structure or ground state is in some doubt; see the notes after the results.", "values": {"mean_charges_e": {"Rb": 0.87, "Cu": 0.7, "Br": -0.52}, "charges_of_unlike_sites_e": {"Br1": -0.57, "Br2": -0.5}, "mean_basin_volumes_Å3": {"Rb": 27.9, "Cu": 12.2, "Br": 33.3}}, "structure": {"cell": {"a": 7.235, "c": 10.702}, "sites": [["Rb", "4d", 0, 0.5, 0.25], ["Cu", "2a", 0, 0, 0], ["Cu", "2b", 0, 0, 0.5], ["Br", "4e", 0, 0, 0.2193], ["Br", "8h", 0.2665, 0.2665, 0]], "relaxed_in": "r²SCAN+U+rVV10 (U = 3 eV on Cu)", "starting_structure": "a calculated one from the Open Quantum Materials Database"}, "ground_state": {"method": "r²SCAN+U+rVV10", "program": "our DFT code", "energy_above_hull_meV_per_atom": 0, "magnetic_order": "none"}, "notes_on_the_results": {"notes": ["The remaining notes are on the crystal's structure and ground state.", "The crystal comes out as a metal with its U, which suits insulators: a U favours moments, and an order of charges or orbitals that would open a gap can be missed."]}, "run_times": {"this_property": ["Our DFT code, r²SCAN+U+rVV10 single point with Bader charges (10 atoms, 7×7×7 k-mesh): 61 s on 4 vCPUs (Intel Xeon)."]}}